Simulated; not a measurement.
{"formula": "PtP2S6", "space_group": "C2", "property": "point defect", "of": {"defect": "S vacancy", "site": ["S", "4c", 0.2378, 0.8411, 0.2447]}, "method": {"name": "HSE06 supercell at one k-point, with the atoms held where r²SCAN+rVV10 left them after a search in PBEsol, and corrected for its size", "program": "VASP 6.6.1, with our DFT code for the band gap and the permittivities, and pydefect 0.10.1 for the correction", "known_error": "Seven anion vacancies' levels were 0.5 eV from measured ones on average."}, "notes": ["Charges from +4 to −2 were calculated, in a supercell of 54 atoms whose images lie 10.0 Å apart. There, at one mean-value k-point, away from Γ, VASP relaxed 22 defect structures with PBEsol, and then, with r²SCAN+rVV10, the best at each charge that the defect held. A relaxation stops, often at its first step in the second functional, once it is predicted to gain under 4 meV more in the first or 8 meV in the second, and that gain is counted. One that runs out of steps may have up to 50 meV left. The size correction (after Kumagai and Oba) uses a static permittivity of 5.3 to 11.5 by axis. Of three sites it is on the one that is lowest at a charge of +2, by 0.04 and 0.05 eV in PBEsol. Its other charges were started only there, and on another site its levels may differ.", "The remaining notes are on the crystal's structure and ground state.", "The gap in r²SCAN+rVV10 is typically 20 to 30% too narrow, by our tests."], "caution": "Some of these results are doubtful; see the notes after them.", "structure": {"cell": {"a": 5.784, "b": 10.016, "c": 6.705, "beta": 106.22}, "sites": [["Pt", "2a", 0, 0, 0], ["P", "4c", 0.0548, 0.6667, 0.1679], ["S", "4c", 0.2378, 0.8411, 0.2447], ["S", "4c", 0.2372, 0.1596, 0.2427], ["S", "4c", 0.2398, -0.0002, 0.7568]], "relaxed_in": "r²SCAN+rVV10", "starting_structure": "a calculated one from the Alexandria database"}, "values": {"host_band_gap_eV": 1.91, "stable_charges": [1, 0, -1], "further_charges_may_be_stable": true, "transition_levels": [{"charges": "+1/0", "above_valence_band_eV": 0.23, "below_conduction_band_eV": 1.68}, {"charges": "0/-1", "above_valence_band_eV": 1.11, "below_conduction_band_eV": 0.8}]}, "ground_state": {"method": "r²SCAN+rVV10", "program": "our DFT code", "energy_above_hull_meV_per_atom": 8, "magnetic_order": "none"}, "notes_on_the_results": {"notes": ["VASP then ran HSE06 on five of the defect's structures and on the perfect cell, with the atoms held. Those are the states that were stable in r²SCAN or might become so, and the hybrid hasn't tested any other charge. The valence-band top is the perfect cell's highest level, moved by r²SCAN's step from its k-point to the true top, and the gap of 1.9 eV is HSE06's by our DFT code. These values leave out spin–orbit coupling, which narrows the ground state's gap by 0.06 eV.", "A charge of −2 isn't counted, since its last carriers may belong to the host, and stay near the defect only in so small a cell. But it may be a real state of the defect.", "As the Fermi level rises through the gap, the defect's charge seems to go from +1 to 0, then −1, then −2. (+1/0) lies 0.23 eV above the valence-band top and 1.68 eV below the conduction-band bottom. (0/−1) lies 1.11 eV above the valence-band top and 0.80 eV below the conduction-band bottom. (−1/−2) isn't settled, and came out 1.83 eV above the valence-band top and 0.08 eV below the conduction-band bottom.", "Counting from the valence-band top, the study from r²SCAN+rVV10's energies, in the same gap, has (+1/0) at 0.42 eV; (0/−1) at 1.20 eV. Not all of that study's levels are settled.", "At a charge of +1, with one unpaired electron and 52% of the atoms' spin on one S, its nearest P (at first 2.03 Å away) moves about 0.2 Å inwards, and its nearest Pt (at first 2.42 Å away) moves about 0.25 Å outwards. At a charge of 0, its nearest P (at first 2.03 Å away) moves about 0.2 Å inwards, and its nearest Pt (at first 2.42 Å away) moves about 0.2 Å outwards. At a charge of −1, with one unpaired electron and 76% of the atoms' spin on one Pt and one S, its nearest P (at first 2.03 Å away) moves about 0.2 Å inwards, and its nearest Pt (at first 2.42 Å away) moves about 0.15 Å outwards. At a charge of −2, its nearest P (at first 2.03 Å away) moves about 0.2 Å inwards, and its nearest Pt (at first 2.42 Å away) moves by under 0.05 Å on average.", "This method has missed carriers that trap themselves on low-spin Co in its oxides, so it may miss one on Pt here, and a level near a band edge may in truth be deeper. That near the conduction-band bottom, and at so high a charge, (−1/−2) may not lie in the gap at all, given the error of the correction for the cell's size.", "The study in r²SCAN has these doubts, which the hybrid hasn't tested. A separate search, for the crystal's doping limits, found this defect lower, with a formation energy at the valence-band top of 8.06 eV at a charge of −4, though perhaps on another site. So a stable charge or a level may be missing or wrong here."]}, "run_times": {"this_property": ["Our DFT code, r²SCAN single point, 2 runs (9 atoms): 7 s (48 k-points) and 19 s (192 k-points) on 4 vCPUs (AMD EPYC).", "Our DFT code, r²SCAN single point with band energies, 3 runs (9 atoms, 48 k-points): from 9 s (bands at 10 k-points) to 23 s (bands at 120 k-points) on 4 vCPUs (AMD EPYC), summing to 44 s.", "Our DFT code, HSE06 single point with band energies (9 atoms, 100 k-points, bands at 8 k-points): 1.9 min on 16 vCPUs (Intel Xeon).", "Our DFT code, r²SCAN single point with band energies (9 atoms, 100 k-points, bands at 4 k-points): 11 s on 4 vCPUs (Intel Xeon).", "Our DFT code, r²SCAN DFPT Γ-point phonons, permittivity and Born charges with their ground state (9 atoms, 108 k-points, further k-points of its own for the field's response): 54 s on 16 vCPUs (Intel Xeon).", "pydefect, finite-size charge corrections, 26 runs: 1 to 4 s each on 4 vCPUs, summing to 59 s.", "Its runs, timed or not, include those on the perfect crystal, and the semilocal search for the defect's structures."]}}